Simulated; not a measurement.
{"formula": "Fe3Ga4", "space_group": "C2/m", "property": "a calculation that gave no result", "of": {"calculation": "the Raman spectrum"}, "method": {"name": "the Raman spectrum, for the crystal as relaxed in r²SCAN", "program": "dft"}, "notes": ["The remaining notes are on the crystal's structure and ground state.", "r²SCAN can give a metal moments that are too large, or that the real one lacks, and can choose the wrong order."], "structure": {"cell": {"a": 10.076, "b": 7.623, "c": 7.807, "beta": 106.39}, "sites": [["Fe", "2a", 0, 0, 0], ["Fe", "4i", 0.2213, 0, 0.6398], ["Fe", "4i", 0.4914, 0, 0.3056], ["Fe", "8j", 0.136, 0.2018, 0.8474], ["Ga", "4i", 0.0406, 0, 0.3477], ["Ga", "4i", 0.2665, 0, 0.081], ["Ga", "8j", 0.1086, 0.2965, 0.1513], ["Ga", "8j", 0.1467, 0.3159, 0.5466]], "relaxed_in": "r²SCAN", "starting_structure": "a measured one from the Crystallography Open Database"}, "ground_state": {"method": "r²SCAN", "program": "dft", "energy_above_hull_meV_per_atom": 0, "magnetic_order": "antiferromagnetic"}, "notes_on_the_results": {"notes": ["It was stopped before it finished."]}, "run_times": {"this_calculation": ["r²SCAN finite-difference Γ-point phonons with their ground state, unfinished (42 atoms, 180 k-points, spin-polarised): 20 h on 16 vCPUs (AMD EPYC)."]}}